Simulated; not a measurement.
{"formula": "Sc6VTe2", "space_group": "P-62m", "property": "relaxed structure and formation energy", "method": {"name": "r²SCAN", "program": "dft", "known_error": "On magnetic metals in our tests, it missed measured formation enthalpies by 0.08 eV per atom and volumes by 2% on average. Its competing phases and elements may have used any of our builds. Put on one zero, their energies agreed within 0.13 meV per atom in nine of ten, but about one magnetic run in fifty ended in another state."}, "notes": ["A learned potential took the relaxation's first steps, and DFT finished it. No distortion of lower symmetry was looked for, except any that an order of spins or orbitals brings, so the crystal may be unstable against one.", "The values with spin–orbit coupling rest on a further run, with no atom moved and the spins started along c. All the others leave it out.", "The hull is built from a list of measured and predicted phases of these elements, in the same method. Most of those were relaxed by a learned potential and then loosely by DFT, which in a few left the potential's cell as it was.", "In our tests the cohesive energies of 22 transition metals missed by 0.4 eV per atom on average, and a compound carries its elements' errors in proportion.", "The states at the Fermi level are averaged over about 0.1 eV.", "A label such as Sc1 counts that element's sites, in the structure's order.", "Our list of phases has no other structure of this formula, so none was compared.", "r²SCAN can give a metal moments that are too large, or that the real one lacks, and can choose the wrong order."], "values": {"formation_energy_eV_per_atom": -0.619, "energy_above_hull_meV_per_atom": 1, "cohesive_energy_eV_per_atom": 4.33, "band_gap_eV": 0.0, "states_at_fermi_level_per_eV_per_atom": 0.57, "unenhanced_sommerfeld_coefficient_mJ_per_K2_per_mol_of_atoms": 1.34, "density_g_per_cm3": 4.64, "volume_Å3_per_atom": 22.92, "magnetic_order": "antiferromagnetic", "kind_of_order_is_decided_in_this_method": true, "net_moment_μB_per_formula_unit": 0.0, "formation_energy_with_spin_orbit_eV_per_atom": -0.614, "band_gap_with_spin_orbit_eV": 0.0, "states_at_fermi_level_with_spin_orbit_per_eV_per_atom": 0.57, "dimensions_of_bonding": 3, "is_polar": false, "nearest_neighbours_Å": {"Sc–V": 2.71, "Sc–Te": 3.01}, "neighbours": {"Sc1": "1 V at 3.02 Å, 4 Te at 3.11 Å and 6 Sc (4 at 3.32 and 2 at 3.49 Å)", "Sc2": "2 V at 2.71 Å (96° apart), 2 Te at 3.01 Å and 8 Sc (2 at 3.15, 4 at 3.32 and 2 at 3.49 Å)", "V": "9 Sc (6 at 2.71 and 3 at 3.02 Å) [tricapped trigonal prism]", "Te": "9 Sc (3 at 3.01 and 6 at 3.11 Å)"}, "lowest_mixture_of_other_formulas": [{"formula": "Sc8Te3", "space_group": "C2/m", "share_of_atoms": 0.815, "formation_energy_eV_per_atom": -0.761, "structure_is_from": "the Materials Project"}, {"formula": "V", "share_of_atoms": 0.111}, {"formula": "Sc", "share_of_atoms": 0.074}], "energy_above_that_mixture_meV_per_atom": 1}, "structure": {"cell": {"a": 7.693, "c": 4.025}, "sites": [["Sc", "3f", 0.3928, 0, 0], ["Sc", "3g", 0.7638, 0, 0.5], ["V", "1a", 0, 0, 0], ["Te", "2d", "1/3", "2/3", 0.5]], "relaxed_in": "r²SCAN", "before_relaxation": {"source": "a guess, made by putting other elements into another crystal's structure, and relaxing or resizing it with learned potentials", "space_group": "P-62m", "cell": {"a": 7.74, "c": 3.941}, "sites": [["Sc", "3f", 0.3903, 0, 0], ["Sc", "3g", 0.7607, 0, 0.5], ["V", "1a", 0, 0, 0], ["Te", "2d", "1/3", "2/3", 0.5]]}}, "notes_on_the_results": {"notes": ["Through its 4 Te, Sc1 shares edges with 8 Sc, and corners with 16 Sc (Sc–Te–Sc 66 to 140°). Through its 2 Te, Sc2 shares edges with 2 Sc, and corners with 12 Sc (Sc–Te–Sc 66 to 140°). That count leaves out V.", "The formation energy is relative to hcp Sc (ferromagnetic in r²SCAN, unlike the real metal; the moments lower that metal by about 40 meV per Sc atom), bcc V and trigonal Te.", "The relaxed crystal is itself among the listed phases, one built by analogy with a form of Sc₆MnTe₂."]}, "run_times": {"relaxation_and_ground_state": ["The learned potential PET-OMat, first guess at the structure, which DFT may not use (9 atoms): 9 s on 4 vCPUs (AMD EPYC).", "r²SCAN single point, 7 runs (9 atoms): from 14 s (54 k-points, spin-polarised) to 1.8 min (588 k-points, spin-polarised) on 4 vCPUs, summing to 4.9 min.", "r²SCAN single point, 4 runs (18 atoms, spin-polarised): from 31 s (162 k-points, light settings) to 76 s (180 k-points, light settings) on 16 vCPUs (Intel Xeon), summing to 3.5 min.", "r²SCAN relaxation, 2 runs (spin-polarised): 38 s (9 atoms, 250 k-points, 6 steps) and 65 s (18 atoms, 5×5×5 k-mesh, 5 steps) on 16 vCPUs (Intel Xeon).", "r²SCAN single point with band energies (18 atoms, 294 k-points, bands at 72 k-points, spin-polarised): 2.0 min on 16 vCPUs (Intel Xeon).", "r²SCAN single point with density of states (18 atoms, 4×4×4 k-mesh, 8×8×8 k-mesh for the density of states, spin-polarised): 22 s on 16 vCPUs (AMD EPYC).", "r²SCAN+SOC single point with density of states (18 atoms, 4×4×4 k-mesh, 8×8×8 k-mesh for the density of states): 3.5 min on 16 vCPUs (Intel Xeon).", "Together these used 3.3 vCPU-hours."]}}